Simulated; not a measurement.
{"formula": "LaCoNi", "space_group": "P-6m2", "property": "Bader charges", "method": {"name": "r²SCAN, with Bader's analysis of the density", "program": "our DFT code", "known_error": "In our tests on over 100 crystals, our DFT code's and VASP's mean charges of an element differed by 0.01 e in the median, and by about 0.3 e at most, in perchlorates, where our DFT code's match a calculation with all the electrons."}, "notes": ["A Bader charge is not an oxidation state: in a salt it's usually smaller, and in an alloy it also counts how the atoms share the space.", "Our own script averages the atoms' charges, and gives any maximum of the density on a bond between two like atoms of a non-metal or metalloid to those atoms.", "Electrons between the atoms, as in an electride, count as an atom's unless the density has a maximum there.", "The remaining notes are on the crystal's structure and ground state.", "r²SCAN puts the magnetic metals Cr, Fe and Co too low in energy beside many of their compounds, so one that has been made can seem unstable, most of all where that element is among its competing phases.", "r²SCAN can give a metal moments that are too large, or that the real one lacks, and can choose the wrong order."], "caution": "The crystal's structure or ground state is in some doubt; see the notes after the results.", "values": {"mean_charges_e": {"La": 1.39, "Co": -0.59, "Ni": -0.8}, "mean_basin_volumes_Å3": {"La": 21.9, "Co": 18.1, "Ni": 18.2}}, "structure": {"cell": {"a": 4.057, "c": 4.082}, "sites": [["La", "1a", 0, 0, 0], ["Co", "1d", "1/3", "2/3", 0.5], ["Ni", "1f", "2/3", "1/3", 0.5]], "relaxed_in": "r²SCAN", "starting_structure": "a calculated one from the Alexandria database"}, "ground_state": {"method": "r²SCAN", "program": "our DFT code", "energy_above_hull_meV_per_atom": 128, "magnetic_order": "antiferromagnetic"}, "notes_on_the_results": {"notes": ["The remaining notes are on the crystal's structure and ground state.", "Another structure of this formula, one from Alexandria in space group Imma, lies 50 meV per atom below the crystal.", "In its magnetic order, a distortion strains the crystal by up to 1.0% and shifts atoms by up to 0.03 Å, which is averaged out in the structure that is given."]}, "run_times": {"this_property": ["Our DFT code, r²SCAN single point with Bader charges (6 atoms, 2,400 k-points, spin-polarised): 1.8 min on 16 vCPUs (Intel Xeon)."]}}